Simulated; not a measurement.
{"fragment": "Al(C2H5)3", "formula": "AlC6H15", "covered_by": "Br*, 10 in the cell, or 7.3 a nm²", "face": "γ-TiAl(110)", "about": "Part of a network of reactions for the thermal atomic layer deposition of TiAl on itself. The slab was cut from the crystal at rev-vdW-DF2's lattice (a = 2.808, c = 4.064 Å), and is 8.4 Å thick, with its lowest 57% of atoms held and Al outermost. Its indices are those of the usual four-atom cell, whose a is √2 times that one. In rev-vdW-DF2 it had the lowest surface energy, by only 1 to 3%, of 8 endings of 5 low-index faces that aren't polar, each in its smallest cell, at chemical potentials midway between those of the film's equilibria with its two neighbouring solids. In rev-vdW-DF2's tests of this slab with Cl, CO and an adatom, a finer k-mesh than the energies' moved an energy of adsorption by up to 0.02 eV (1.3%), a wider cell (where the site was the same) by 0.02 eV (1.4%), and more held layers by 0.09 eV (6.0%), where the percentages are of those energies' mean size. The film is taken to be this form of the crystal, though it may grow in another, or be amorphous. The clean slab has no moment in rev-vdW-DF2, but r²SCAN+rVV10 has a magnetic state that is 5 meV an atom lower, which isn't used.", "method": "Plane-wave PAW DFT in our DFT code. rev-vdW-DF2 made the structures and vibrations, from starts that learned potentials proposed, and r²SCAN+rVV10, optB88-vdW and RPBE are single points on those structures. optB88-vdW is close kin to rev-vdW-DF2, so their agreement shows little. RPBE has no dispersion, so it binds large fragments too weakly, to the slab and to each other. A star marks what is adsorbed. Energies are electronic, with no zero-point energy unless they say so. PET-MAD ran with D3 dispersion. The slab is Al48Ti36, with its lowest 48 atoms held, in a cell of 1.37 nm² by 27.5 Å, with a dipole correction. Its k-mesh is 2×2 shifted for structures and 3×3 for energies, which are extrapolated from a Gaussian smearing of 0.2 eV. Each energy had a search for lower electronic states. rev-vdW-DF2's also tested for a magnet, and the other methods have spin only where it found one. In a bond or a structure the slab's atoms are marked (s) and the layer's (l), and z is from the slab's highest atom under the layer alone. Atoms count as bonded within 1.22 times the sum of their covalent radii plus 0.1 Å, and hollows of different stacking aren't told apart. Wavenumbers are with the slab held still, so by the reduced mass the stretch of a bond to one of its atoms is too low, by up to about half where that atom is much the lighter. The layer is held still too, so the stretch of a heavy atom's bond to one of its light atoms can be several times too low. The layer's copies are spectators, and whatever the equation names is added to them. Every structure has that same count, which stay whole on the slab but are arranged anew, and its energy is taken against the layer alone, as its own search arranged it, which needn't be the lowest way. What is added can squeeze the spectators into the rest of a small cell, which can cost more than on a wide face at this coverage. Only a metal atom that is added, bare or in a complex, may bond to spectators, and not if one of its ligands is their like. Any other bond to one counts as another species, and so as another step. Whether such a layer would form, or last at a process's temperature, isn't tested here.", "the_layer_alone_in_rev-vdW-DF2": {"copies_by_their_bonds": {"Br to 2 Al": 4, "Br to 1 Al": 3, "Br to 1 Al and 2 Ti": 2, "Br to 1 Al and 1 Ti": 1}, "it_rebuilds_the_face": "It moves atoms of the slab by up to about 1.3 Å."}, "known_errors": ["Against 9 binding energies of H, O and small molecules on Ru, Rh and Ir, derived from measurements, the mean absolute error was 0.33 eV (29% of the mean size) in rev-vdW-DF2, 0.49 (43%) in r²SCAN+rVV10, 0.33 (29%) in optB88-vdW and 0.29 (25%) in RPBE. In rev-vdW-DF2, all of them were too strong. RPBE's error is mostly that of NH₃ and two alkanes, which it binds too weakly or not at all. In rev-vdW-DF2, 7 differences between them of over 0.2 eV (0.61 on average) were 25% off, and 100% had the right sign. So rev-vdW-DF2 missed our pass mark (0.2 eV and 25%, with differences under 50% off and 85% right in sign). Trends between faces are barely tested. No measured case had a halogen, a precursor or a large ligand, or was on Mo or a compound.", "In all 26 whole reactions that were checked against tabulated enthalpies (of metal halides, carbonyls and RuO₄), all four methods put the way from the gaseous precursor to the film too far uphill, by a mean 1.6 to 1.9 eV a molecule (47% to 57% of the mean size). Their spread doesn't show this error, and how it's shared among the steps is unknown.", "That check is of clean faces. Among spectators only two values were checked, water's binding among O on Ru and CO's barrier to burning among O on Rh (with 0.44 of a layer, against the measured 0.5), and the mean absolute error was 0.18 eV (20% of the mean size) in rev-vdW-DF2, 0.33 (37%) in r²SCAN+rVV10, 0.18 (21%) in optB88-vdW and 0.27 (30%) in RPBE. These are too few for a pass.", "A lower arrangement may exist. A fragment that is no step's reactant has seldom had such a start.", "Of 161 random states and tops on covered faces, a search twice as long from another seed found one lower by over 0.1 eV for 29 (18%), by 1.12 eV at most, and only a higher one for 25. It found one for 1 of the 2 that had none.", "In 14 random cases with no spin in the narrower cells, VASP's r²SCAN+rVV10 gave the saddles' heights over their two ends within 0.008 eV of this program's on average (1.0% of their mean size), and 0.04 eV at worst."], "search": "The learned potential PET-MAD relaxed 112 starts, and then 96 changes to the lowest. The starts brought the free molecule down onto the layer or into a hole in it, or took its poses from the clean face, so a lower form may lie behind a barrier. Some were set aside, as one of the slab's atoms left its site (35 starts); it broke up (5 starts). Another learned potential relaxed the lowest again. DFT relaxed 5 of the proposed structures.", "reaction": "Al(C2H5)3(g) → Al(C2H5)3*", "its_energy_eV": {"covered": {"rev-vdW-DF2": -1.3, "r²SCAN+rVV10": -1.44, "optB88-vdW": -1.49, "RPBE": 0.09, "range": "1.58 eV, 146% of their mean size (0.19 eV without RPBE)", "signs": "differ, but only by RPBE's"}}, "in_rev-vdW-DF2": {"bonded": "C to 1 Al; Al to a spectator's Br", "bonds_to_the_slab_Å": {"C16–Al(s)": [2.06]}, "own_bonds_Å": {"Al1–C2": 1.97, "C2–C5": 1.54, "Al1–C9": 1.96, "C9–C12": 1.54, "Al1–C16": 2.36, "C16–C19": 1.53}, "bader_charge_e": 0.03, "bader_charges_e": {"Al1": 2.22, "C2": -0.67, "C5": 0.04, "C9": -0.67, "C12": 0.03, "C16": -0.78, "C19": 0.02}, "work_function_eV": {"the_layer_alone": 5.24, "with_it": 4.62}, "to_the_nearest_spectators_Å": ["Al1–Br(l) 2.47", "H18–Br(l) 2.86", "H17–Br(l) 2.95"], "structure_Å": "Al1 0.00 0.00 3.66; C2 1.16 -1.22 4.69; H3 2.16 -1.27 4.24; H4 1.30 -0.74 5.67; C5 0.60 -2.65 4.88; H6 -0.39 -2.64 5.34; H7 0.50 -3.17 3.91; H8 1.26 -3.26 5.51; C9 -1.17 1.36 4.46; H10 -1.72 1.90 3.67; H11 -0.56 2.11 4.98; C12 -2.17 0.71 5.44; H13 -2.84 -0.01 4.92; H14 -1.67 0.16 6.25; H15 -2.83 1.46 5.91; C16 1.39 1.11 2.11; H17 0.36 1.53 2.14; H18 1.41 0.00 2.03; C19 2.34 1.70 3.15; H20 2.04 1.54 4.20; H21 3.35 1.27 3.04; H22 2.43 2.79 3.02; Al(s) 1.68 1.57 0.12; Br(l) -1.41 -1.26 2.07; Br(l) 2.66 -2.52 1.51; Br(l) -0.87 4.20 1.88"}, "notes": ["So that value says nothing of the layer's effect, and isn't given."], "notes_on_the_results": {"doubts": ["Al(C2H5)3*, with the layer, moves an atom of the slab by about 1.82 Å, so it doesn't simply lie on the face as that was cut."]}, "run_times": ["a search for a fragment's layers with the learned potential PET-MAD (104 atoms): 5,865 s on 16 vCPUs (AMD EPYC).", "anneals by molecular dynamics, and relaxations with a learned potential, and not DFT (94 atoms): 144 s on one shared H100.", "relaxations with a learned potential, and not DFT, 2 runs (94 to 116 atoms): 2 to 3 s each on one shared H100.", "rev-vdW-DF2 relaxation of a slab in our DFT code, 10 runs (94 to 116 atoms): 99 to 896 s each on 16 vCPUs (AMD EPYC, Intel Xeon).", "rev-vdW-DF2 single point on a slab in our DFT code, with a search for lower electronic states, 4 runs (94 to 116 atoms): 22 to 839 s each on 16 vCPUs (AMD EPYC, Intel Xeon).", "a search for a fragment's poses with the learned potential PET-MAD (106 atoms): 2,260 s on 16 vCPUs (AMD EPYC).", "a search for a fragment's poses among spectators with the learned potential PET-MAD (116 atoms): 1,866 s on 16 vCPUs (Intel Xeon).", "r²SCAN+rVV10 single point on a slab in our DFT code, with a search for lower electronic states, 2 runs (94 to 116 atoms): 197 to 263 s each on 16 vCPUs (AMD EPYC, Intel Xeon).", "optB88-vdW single point on a slab in our DFT code, with a search for lower electronic states, 2 runs (94 to 116 atoms): 56 to 72 s each on 16 vCPUs (AMD EPYC, Intel Xeon).", "RPBE single point on a slab in our DFT code, with a search for lower electronic states, 2 runs (94 to 116 atoms): 42 to 102 s each on 16 vCPUs (AMD EPYC, Intel Xeon).", "rev-vdW-DF2 force constants of an adsorbate by finite differences in our DFT code, 4 runs (116 atoms): 592 to 1,100 s each on 16 vCPUs (AMD EPYC, Intel Xeon)."]}